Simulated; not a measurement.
{"formula": "Ti4AuGaN2", "space_group": "P-6m2", "property": "electric field gradients and quadrupole couplings", "method": {"name": "r²SCAN", "program": "dft", "known_error": "These runs use's own PAW data, which differ from the ground state's."}, "notes": ["The gradients are for atoms at rest. Vzz is the tensor's principal value of largest size. A coupling is the size of eQVzz/h, for the isotope's tabulated quadrupole moment Q (Stone, IAEA, INDC(NDS)-0833, 2021). A site's number counts its element's sites in the structure's order.", "Spin–orbit coupling is left out, which can move the gradients at and beside Au. In our tests it moved some heavy elements' by next to nothing, and Bi's in Bi₂Se₃ by over half."], "caution": "Some of these results are doubtful; see the notes after them.", "values": {"sites": {"Ti1": {"Vzz_1e21_V_per_m2": 0.91, "asymmetry": 0.0, "isotope": "49Ti", "quadrupole_coupling_size_MHz": 5.45, "highest_NQR_line_MHz": 1.17}, "Ti2": {"Vzz_1e21_V_per_m2": 1.61, "asymmetry": 0.0, "isotope": "49Ti", "quadrupole_coupling_size_MHz": 9.59, "highest_NQR_line_MHz": 2.06}, "Au": {"Vzz_1e21_V_per_m2": -36.5, "asymmetry": 0.0, "Vzz_axis": "along c", "isotope": "197Au", "quadrupole_coupling_size_MHz": 483, "highest_NQR_line_MHz": 242}, "Ga": {"Vzz_1e21_V_per_m2": -15.1, "asymmetry": 0.0, "isotope": "69Ga", "quadrupole_coupling_size_MHz": 62.3, "highest_NQR_line_MHz": 31.2}, "N": {"Vzz_1e21_V_per_m2": -0.07, "asymmetry": 0.0, "isotope": "14N", "quadrupole_coupling_size_MHz": 0.035, "highest_NQR_line_MHz": 0.026}}}, "structure": {"cell": {"a": 3.011, "c": 13.362}, "sites": [["Ti", "2g", 0, 0, 0.3388], ["Ti", "2h", "1/3", "2/3", 0.1683], ["Au", "1a", 0, 0, 0], ["Ga", "1d", "1/3", "2/3", 0.5], ["N", "2i", "2/3", "1/3", 0.2527]], "relaxed_in": "r²SCAN", "starting_structure": "a calculated one from the Open Quantum Materials Database"}, "ground_state": {"method": "r²SCAN", "program": "dft", "energy_above_hull_meV_per_atom": 18, "magnetic_order": "none"}, "notes_on_the_results": {"notes": ["By Löwdin's projections in the DFT code, Au's d orbitals hold 9.59 electrons, and dxy + dx²−y² − (dxz + dyz)/2 − dz² is +0.08, with z along the axis of Vzz. These counts move charge from anions to cations, so they compare only between sites with like neighbours, and to about 0.03 electron. A positive imbalance makes Vzz more positive, but uneven p orbitals, which aren't counted, often outweigh it.", "The gradient at Au is less sure than the known error says. Those of linear gold(I) were 11 to 38% too small, and those of square-planar gold(III) up to 1.9 mm/s off, most of all where the measured one is near zero.", "At Ti1, Ti2, Ga and N, a coarser mesh of k-points may change the gradient by up to a quarter, or by 0.04 × 10²¹ V/m² where it is small."]}, "run_times": {"this_property": ["r²SCAN single point with electric field gradients (8 atoms, 4,374 k-points): 68 s on 4 vCPUs (Intel Xeon).", "r²SCAN single point with electric field gradients on a coarser k-mesh as a check (8 atoms, 2,205 k-points): 26 s on 4 vCPUs (Intel Xeon).", "r²SCAN single point (8 atoms, 1,024 k-points): 21 s on 4 vCPUs (AMD EPYC).", "Together these used 7.7 vCPU-minutes."]}}